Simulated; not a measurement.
{"formula": "SrCuAlSe3", "space_group": "P2_1/m", "property": "dielectric response", "method": {"name": "r²SCAN perturbation theory, at 0 K", "program": "dft", "known_error": "In our tests against measurements, in r²SCAN, electronic permittivities over 5, in transition metals' compounds, were typically 16% too high (12 crystals), and static ones under 20 in those compounds were 13% off (10, mostly measured at room temperature)."}, "notes": ["In our tests on crystals that have gaps under 1.5 eV and no Pb or Bi, the electronic permittivity was up to 40% off.", "Our six compounds of Cu had electronic permittivities 15 to 38% too high.", "The indices and the reflectance, at normal incidence, hold well below the gap and above the vibrations, and the polarisability is by Clausius and Mossotti's relation. A single permittivity is a mean over directions, and the single index and the reflectance follow from the mean electronic permittivity. The principal indices are listed lowest first, and the birefringence is their spread.", "Tensors have x along a and y in the plane of a and b, and a Born tensor is that of the atom at its site's listed position, with a row for each direction of the field. An element's sites are numbered in the structure's order.", "The listed frequencies are harmonic, at Γ and transverse, with each degenerate set given once. Stability away from Γ wasn't calculated.", "The remaining notes are on the crystal's structure and ground state.", "r²SCAN puts Cu's and Ag's filled d levels too high, so such a compound's gap is typically 0.6 to 1.1 eV too narrow, and can close."], "caution": "Some of these results are doubtful; see the notes after them.", "values": {"static_permittivity": 16.3, "electronic_permittivity": 6.95, "ionic_permittivity": 9.37, "refractive_index": 2.64, "principal_refractive_indices": [2.467, 2.704, 2.732], "birefringence": 0.265, "reflectance_below_the_gap": 0.203, "electronic_polarisability_Å3_per_formula_unit": 21.2, "static_permittivity_tensor": [[14.9, 0, 1.5], [0, 20.7, 0], [1.5, 0, 13.4]], "electronic_permittivity_tensor": [[6.53, 0, 0.64], [0, 7.31, 0], [0.64, 0, 7.02]], "born_charges_e": [{"site": "Sr", "mean": 2.74, "tensor": [[2.96, 0, -0.61], [0, 2.47, 0], [-0.53, 0, 2.8]]}, {"site": "Cu", "mean": 0.63, "tensor": [[0.46, 0, 0.23], [0, 0.89, 0], [0.23, 0, 0.53]]}, {"site": "Al", "mean": 3.28, "tensor": [[2.71, 0, 0.88], [0, 3.94, 0], [0.71, 0, 3.18]]}, {"site": "Se1", "mean": -2.34, "tensor": [[-2.29, 0, -0.29], [0, -2.6, 0], [-0.21, 0, -2.12]]}, {"site": "Se2", "mean": -2.27, "tensor": [[-2.43, 0, -0.01], [0, -2.55, 0], [-0.14, 0, -1.81]]}, {"site": "Se3", "mean": -2.05, "tensor": [[-1.41, 0, -0.2], [0, -2.15, 0], [-0.06, 0, -2.58]]}], "infrared_active_frequencies_cm-1": [53, 71, 106, 107, 110, 111, 125, 126, 152, 166, 176, 186, 189, 265, 319], "permittivity_that_each_adds": [0.31, 0.01, 0.54, 0.15, 0.25, 0.42, 1.94, 0.46, 0.19, 3.43, 0.02, 0.41, 0.1, 0.82, 0.33], "other_optical_frequencies_cm-1": [64, 77, 87, 94, 114, 116, 121, 129, 134, 151, 156, 172, 173, 193, 199, 203, 257, 321], "highest_polar_longitudinal_frequency_cm-1": 348}, "structure": {"cell": {"a": 8.087, "b": 3.926, "c": 8.738, "beta": 105.47}, "sites": [["Sr", "2e", 0.1955, 0.25, 0.2542], ["Cu", "2e", 0.0667, 0.25, 0.5783], ["Al", "2e", 0.6674, 0.25, 0.1502], ["Se", "2e", 0.1213, 0.25, 0.8678], ["Se", "2e", 0.5529, 0.25, 0.8529], ["Se", "2e", 0.7532, 0.25, 0.4527]], "relaxed_in": "r²SCAN", "starting_structure": "a calculated one from the Open Quantum Materials Database"}, "ground_state": {"method": "r²SCAN", "program": "dft", "energy_above_hull_meV_per_atom": 95, "magnetic_order": "none"}, "notes_on_the_results": {"notes": ["The k-mesh may be coarse for the vibrations. It wasn't refined further, since a small error in their forces would change the static permittivity by under 4%.", "The least direct gap is only 1.22 eV in r²SCAN, whose gaps are usually too narrow, so the electronic permittivity and the figures that grow with it may be too large. In our tests r²SCAN's ε∞ was 7% above measurement in GaAs, but 29% in Cu₂O, whose band edge has d states.", "Of the 9.37 that the ions add to the mean permittivity, 3.43 comes from the vibration at 166 cm⁻¹ (kinetic energy 74% Al and 23% Se), 1.94 from that at 125 cm⁻¹ (65% Sr and 32% Se) and 0.82 from that at 265 cm⁻¹ (85% Al and 13% Se). The lowest vibration that adds 0.1 or more is at 53 cm⁻¹ (47% Se, 29% Cu and 21% Sr), and adds 0.31. The polar vibrations' mean frequency, weighted by what each adds and taken over inverse squares, is 131 cm⁻¹.", "The lowest optical vibration's kinetic energy is 47% Se, 29% Cu and 21% Sr, and the highest one's 93% Al.", "The structure's symmetry forbids piezoelectricity."]}, "run_times": {"this_property": ["r²SCAN DFPT Γ-point phonons, permittivity and Born charges with their ground state (12 atoms, 80 k-points, 288-point k-mesh for the density and further k-points of its own for the field's response): 4.7 min on 16 vCPUs (Intel Xeon)."]}}